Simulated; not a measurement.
{"what": "The passage of one NO molecule from the gas through monolayer h-BN with a ten-atom hole (two fused rings) whose 8 rim atoms each carry one H.", "series": ["Gases through monolayer h-BN with a ten-atom hole (two fused rings) whose 8 rim atoms each carry one H (the gas changes)", "NO through openings in monolayer h-BN (the opening changes)", "NO through sheets with a ten-atom hole (two fused rings) whose 8 rim atoms each carry one H (the sheet changes)"], "method": "Plane-wave PAW DFT in VASP 6.6.1, with Gaussian smearing of 0.01 eV, and a correction of the energy for the cell's dipole. Structures, and every value that names no other method, are from r²SCAN+rVV10 on Γ alone, at its own lattice constant. Structures, paths and vibrations are on quicker settings (450 eV, coarser grids and softer datasets), and the values under energies are single points at 500 eV. At each minimum and top the next lower total moment was tried too. So was the next higher, if the free guest and the empty sheet have that much, if moments were opposed, or if the gap for turning a spin was under 1.2 eV. Where a low-lying state had two or more unpaired electrons on separate atoms, one start with those opposed was tried as well. The values of HSE06+D3(BJ), rev-vdW-DF2, RPBE+D3(0) are single points at those structures, from r²SCAN+rVV10's lowest spin state and any of another total within 0.4 eV, and not their own minima or saddles. D3 is added by the library dftd3, with no three-body term. The periodic cell is neutral, with one guest, and the sheet free-standing, with no substrate or field. Spin is collinear, with no spin–orbit coupling. Energies are static, with no zero-point or thermal terms, except where they say so.", "search": "The learned potential PET-MAD-S 1.6 proposed the structures. It relaxed the gas from 36 random places and turns within the sheet, each at a fixed height and within 3.3 Å of the defect's middle, and from ten above it. From 3 of the lowest of those in which the gas and the sheet stayed whole, it pulled the gas out to both sides, which gave 3 whole ways through. r²SCAN+rVV10 followed the lowest 2 unlike ones from end to end, by our own optimiser: each image was relaxed across the path, with a spring to its proposed place, and the saddles of any highest humps were then converged with no spring. A saddle's order was tested only in the gas's own vibrations. Minima were relaxed in r²SCAN+rVV10 with every atom free and the cell fixed. No way was tried on which the gas comes out in pieces or changes atoms with the sheet, and reactions weren't searched for, so a lower route or minimum may exist.", "lab_check": "This kind missed four of its five marks against measurements, in r²SCAN+rVV10, one of them only for want of two rates. The barriers out of bilayer silica's cage for Ar, Kr and Xe are 1% under, 11% over and 22% over those that we infer from release temperatures on Ru (Zhong et al., Adv. Funct. Mater. 29, 1806583), so their rise from Ar to Xe is 57% too steep. Ten wells on graphene are 19% deeper in all than values scaled from graphite's, and neon's twice as deep. Three wells' heights are within 4%. Of twelve measured limits on rates through perfect sheets, ten are met, and for two we have no rate. We found no measured barrier for a known vacancy, boundary or hole, so those are unchecked.", "known_errors": "The search can miss a lower path or minimum. Eight random cases were searched again, harder and from another seed: seven gave the same within 2 meV, and one a top 16% higher. In cells 1.8 times as large, three cases on graphene and h-BN had tops and wells within 7%. The other functionals are at the main one's lattice constant, so part of their spread is strain. In graphene and h-BN, RPBE gains about 0.8 eV for each Å by which the sheet's bonds lengthen in all, which can be most of a low barrier, and rev-vdW-DF2 a third of that. On the chalcogenides that turns the relaxations' noise into up to 0.01 eV, or all of helium's well. ", "definitions": "Energies count from the free, relaxed gas and the empty sheet, unless they say otherwise. The path runs from above the sheet to below it. A height is that of the gas's centre of mass over the sheet's middle plane, as that lies about the opening. A well is a minimum in which the gas is whole, and none of its atoms lies within 1.2 times their covalent radii's sum of one of the sheet's. A minimum that fails that test counts as bonded, but for a noble gas's. The energy that is simply called the well's is that of the lowest before the path's first hump, or where the faces are alike or, as here, a flat sheet buckles by under 0.3 Å, of any deeper one after its last, whose mirror image would come first. One within the opening is any between the first and last humps, and can lie outside the sheet. The contacts are the shortest, and the tightest for the atoms' covalent radii, and needn't be whole shells. An element's widening is the mean move, away from the gas and within the sheet's plane, of its atom that is nearest to the gas and any up to 0.3 Å further. A tilt is the angle of the line from its N to its O from the upward normal.", "empty_sheet": {"cell": "B43N43H8", "lattice_constant_A": 2.498, "faces_are_alike": false, "widest_straight_channel_radius_to_the_nuclei_A": 2.17, "buckling_A": 0.24, "cell_moment_muB": 0, "gap_between_the_cells_levels_at_Γ_eV": {"r²SCAN+rVV10": 4.91, "HSE06+D3(BJ)": 5.62}, "about": "This is the lowest form that was found from starts near the plain cut. One whose atoms have hopped to other sites could be lower.", "largest_move_as_the_opening_relaxed_A": 0.45}, "free_gas": {"bonds_A": ["N–O 1.159"], "moment_muB": {"r²SCAN+rVV10": 1.0, "HSE06+D3(BJ)": 1.0, "rev-vdW-DF2": 1.0, "RPBE+D3(0)": 1.0}}, "energies": {"top_over_the_free_gas_eV": {"r²SCAN+rVV10": 0.055, "HSE06+D3(BJ)": 0.197, "rev-vdW-DF2": 0.034, "RPBE+D3(0)": -0.077}, "well_over_the_free_gas_eV": {"r²SCAN+rVV10": -0.17, "HSE06+D3(BJ)": -0.14, "rev-vdW-DF2": -0.147}, "well_before_the_top_over_the_free_gas_eV": {"r²SCAN+rVV10": -0.158, "HSE06+D3(BJ)": -0.119, "rev-vdW-DF2": -0.146, "RPBE+D3(0)": -0.159}, "top_over_the_well_eV": {"r²SCAN+rVV10": 0.225, "HSE06+D3(BJ)": 0.337, "rev-vdW-DF2": 0.181}}, "the_gas's_vibrations_per_cm": {"about": "Harmonic, with the sheet held still, and negative where imaginary. Those under about 100 are within the noise.", "free": [1979], "at_the_top": [50, 90, 104, 139, 1948], "along_the_path": -72}, "what_zero_point_energy_would_add_to_the_top_eV": 0.022, "rates": {"about": "Passages a second through one opening, from the gas at 1 bar, by harmonic transition-state theory with no tunnelling: the prefactor times exp(−top/kT). The prefactor has the ideal gas's free energy, and its vibrations and zero-point energy, free and at the top, with the sheet held still and soft or imaginary modes taken as at least 50 cm⁻¹. It counts one saddle, however many alike there are, and assumes that the opening is empty, so it's rough, by a factor of ten or more. A method whose rate would exceed that at which the gas arrives at the channel is left out.", "at_25_C": {"the_gas's_entropy_J_per_mol_K_without_its_orbital_degeneracy": 205, "log10_of_arrivals_per_s": 8.6, "log10_of_the_prefactor_per_s": 5.4, "log10_of_the_rate_per_s": {"r²SCAN+rVV10": 4.4, "HSE06+D3(BJ)": 2.0, "rev-vdW-DF2": 4.8, "RPBE+D3(0)": 6.7}, "spread_in_decades": 4.6}, "at_400_C": {"the_gas's_entropy_J_per_mol_K_without_its_orbital_degeneracy": 230, "log10_of_arrivals_per_s": 8.4, "log10_of_the_prefactor_per_s": 5.9, "log10_of_the_rate_per_s": {"r²SCAN+rVV10": 5.5, "HSE06+D3(BJ)": 4.4, "rev-vdW-DF2": 5.6, "RPBE+D3(0)": 6.5}, "spread_in_decades": 2.1}}, "well_before_the_top": {"height_A": 1.9, "from_the_axis_A": 0.19, "tilt_degrees": 73, "own_bonds_A": ["N–O 1.158"], "closest_contacts_A": ["N to H 2.55", "N to H 2.73", "O to H 2.82", "N to H 2.95"], "bader_charge_e": -0.01, "largest_move_of_a_sheet_atom_A": 0.44, "cell_moment_muB": {"r²SCAN+rVV10": 1.0, "HSE06+D3(BJ)": 1.0, "rev-vdW-DF2": 1.0, "RPBE+D3(0)": 1.0}, "gap_between_the_cells_levels_at_Γ_eV": {"r²SCAN+rVV10": 1.04, "HSE06+D3(BJ)": 2.85}}, "well_after_the_top": {"height_A": -1.99, "from_the_axis_A": 0.06, "tilt_degrees": 156, "own_bonds_A": ["N–O 1.157"], "closest_contacts_A": ["N to H 2.48", "N to H 2.49", "N to H 2.77", "N to H 2.78", "N to N 3.26", "N to N 3.26"], "bader_charge_e": -0.01, "largest_move_of_a_sheet_atom_A": 0.16, "cell_moment_muB": {"r²SCAN+rVV10": 1.0, "HSE06+D3(BJ)": 1.0, "rev-vdW-DF2": 1.0, "RPBE+D3(0)": 1.0}, "gap_between_the_cells_levels_at_Γ_eV": {"r²SCAN+rVV10": 1.01, "HSE06+D3(BJ)": 2.82}}, "top_of_the_path": {"height_A": 0.06, "from_the_axis_A": 0.22, "tilt_degrees": 174, "own_bonds_A": ["N–O 1.161"], "closest_contacts_A": ["O to H 2.26", "O to H 2.27", "N to H 2.41", "N to H 2.46", "N to H 2.65", "N to H 2.69"], "bader_charge_e": -0.03, "widening_A": {"H": 0.09}, "largest_move_of_a_sheet_atom_A": 0.97, "cell_moment_muB": {"r²SCAN+rVV10": 1.0, "HSE06+D3(BJ)": 1.0, "rev-vdW-DF2": 1.0, "RPBE+D3(0)": 1.0}, "gap_between_the_cells_levels_at_Γ_eV": {"r²SCAN+rVV10": 1.01, "HSE06+D3(BJ)": 2.81}, "energy_of_deforming_the_sheet_alone_eV": 0.11}, "path": {"about": "In r²SCAN+rVV10 on the quicker settings, with the smearing's entropy. Here energies count from the first image, in which the gas is already near the sheet, at about -0.06 eV from the free gas. The images include the saddles that were climbed. The others are only roughly relaxed, on springs, and can lie a few per cent over those. Of two humps that mirror each other only one was climbed.", "images_height_A": [3.51, 2.97, 2.41, 1.98, 1.66, 1.27, 0.93, 0.52, 0.06, -0.45, -0.93, -1.44, -1.91, -2.45, -2.99, -3.54], "images_eV": [0.0, -0.04, -0.08, -0.08, -0.08, -0.03, 0.03, 0.08, 0.09, 0.08, 0.02, -0.06, -0.09, -0.08, -0.05, -0.01], "images_tilt_degrees": [87, 85, 89, 93, 92, 115, 144, 170, 174, 172, 161, 159, 167, 169, 170, 177], "images_cell_moment_muB": [1.0, 1.0, 1.0, 1.0, 1.0, 1.0, 1.0, 1.0, 1.0, 1.0, 1.0, 1.0, 1.0, 1.0, 1.0, 1.0], "saddles": [{"height_A": 0.06, "eV": 0.09}], "other_paths_tops_eV": [0.12]}, "structures": {"about": "Cartesian positions in Å, from r²SCAN+rVV10, of the guest and then of 30 of the sheet's atoms about its way.", "cell": [[14.99, 8.654, 0.0], [-14.99, 8.654, 0.0], [0.0, 0.0, 14.0]], "empty": ["B 3.13 -1.81 -0.07", "N 4.38 -2.53 -0.04", "N 3.16 -0.39 -0.11", "B 4.37 0.36 -0.10", "N -3.14 1.81 0.05", "B -1.90 2.53 0.03", "N -1.88 3.96 0.00", "B -0.63 4.69 -0.02", "N 0.62 4.03 -0.05", "B 3.15 2.55 -0.13", "N 4.37 1.81 -0.11", "N 3.13 3.97 -0.09", "B -3.13 -3.97 0.08", "N -1.87 -4.70 0.07", "B -0.63 -4.00 0.05", "N 0.62 -4.69 0.02", "B 1.87 -3.96 -0.01", "N 1.91 -2.54 -0.06", "B -4.38 -1.80 0.08", "N -3.18 -2.55 0.11", "N -4.37 -0.35 0.08", "B -3.14 0.38 0.07", "H -0.63 -2.80 0.07", "H -2.31 -2.05 0.13", "H -2.08 -0.18 0.08", "H -0.88 1.89 0.03", "H 0.62 3.02 -0.07", "H 2.11 1.95 -0.18", "H 2.29 0.12 -0.13", "H 1.04 -2.04 -0.07"], "well_before_the_top": ["N 0.18 0.39 1.72", "O -0.50 -0.48 2.06", "B 3.13 -1.81 0.25", "N 4.38 -2.53 0.18", "N 3.16 -0.39 0.27", "B 4.37 0.36 0.17", "N -3.14 1.81 -0.22", "B -1.90 2.53 -0.22", "N -1.88 3.96 -0.14", "B -0.63 4.69 -0.10", "N 0.62 4.02 -0.08", "B 3.15 2.54 0.06", "N 4.37 1.81 0.11", "N 3.13 3.97 0.01", "B -3.13 -3.97 -0.06", "N -1.87 -4.69 -0.01", "B -0.63 -4.00 0.06", "N 0.62 -4.69 0.12", "B 1.87 -3.96 0.18", "N 1.92 -2.55 0.27", "B -4.38 -1.80 -0.15", "N -3.17 -2.55 -0.13", "N -4.37 -0.35 -0.19", "B -3.14 0.38 -0.26", "H -0.63 -2.80 0.06", "H -2.30 -2.05 -0.15", "H -2.09 -0.18 -0.36", "H -0.89 1.89 -0.30", "H 0.62 3.02 -0.09", "H 2.12 1.95 0.05", "H 2.29 0.11 0.30", "H 1.04 -2.04 0.30"], "well_after_the_top": ["N 0.19 -0.10 -1.40", "O -0.16 0.19 -2.47", "B 3.13 -1.81 -0.09", "N 4.38 -2.53 -0.08", "N 3.16 -0.39 -0.09", "B 4.37 0.36 -0.08", "N -3.14 1.81 0.12", "B -1.90 2.53 0.14", "N -1.88 3.96 0.09", "B -0.63 4.69 0.05", "N 0.62 4.02 0.03", "B 3.15 2.54 -0.06", "N 4.37 1.81 -0.07", "N 3.13 3.97 -0.03", "B -3.13 -3.97 0.04", "N -1.87 -4.70 0.01", "B -0.63 -4.00 -0.02", "N 0.62 -4.69 -0.04", "B 1.87 -3.96 -0.07", "N 1.91 -2.54 -0.09", "B -4.38 -1.80 0.07", "N -3.17 -2.55 0.07", "N -4.37 -0.35 0.10", "B -3.14 0.38 0.14", "H -0.63 -2.80 -0.02", "H -2.30 -2.05 0.09", "H -2.08 -0.18 0.19", "H -0.89 1.89 0.19", "H 0.62 3.02 0.04", "H 2.11 1.95 -0.08", "H 2.29 0.12 -0.10", "H 1.04 -2.04 -0.09"], "top_of_the_path": ["N 0.22 -0.18 0.67", "O 0.16 -0.08 -0.49", "B 3.16 -1.83 -0.67", "N 4.40 -2.54 -0.43", "N 3.21 -0.40 -0.77", "B 4.39 0.36 -0.49", "N -3.17 1.83 0.65", "B -1.94 2.56 0.72", "N -1.89 3.97 0.47", "B -0.63 4.69 0.33", "N 0.62 4.02 0.26", "B 3.15 2.54 -0.26", "N 4.38 1.81 -0.36", "N 3.12 3.95 -0.06", "B -3.12 -3.96 0.09", "N -1.86 -4.68 -0.07", "B -0.62 -3.99 -0.26", "N 0.62 -4.69 -0.36", "B 1.89 -3.98 -0.50", "N 1.95 -2.58 -0.77", "B -4.38 -1.80 0.33", "N -3.17 -2.55 0.27", "N -4.39 -0.35 0.47", "B -3.19 0.40 0.72", "H -0.63 -2.80 -0.35", "H -2.29 -2.04 0.33", "H -2.18 -0.17 1.00", "H -0.94 1.97 0.99", "H 0.62 3.01 0.32", "H 2.11 1.94 -0.34", "H 2.36 0.11 -0.93", "H 1.08 -2.10 -0.93"]}, "run_times": ["r²SCAN+rVV10 relaxations of the perfect sheet's unit in VASP, at eight lattice constants (2 atoms): 412 s on 8 vCPUs (AMD EPYC).", "starting structures, relaxed by the learned potential PET-MAD-S 1.6, 2 runs (94 atoms): 77 to 302 s each on 4 vCPUs (AMD EPYC, Intel Xeon).", "r²SCAN+rVV10 relaxation in VASP, with any trials of other spin states, 11 runs (94 to 96 atoms): 431 to 12,296 s each on 16 vCPUs (AMD EPYC, Intel Xeon).", "r²SCAN+rVV10 relaxation in VASP, with any trials of other spin states (2 atoms): 1,289 s on 8 vCPUs (Intel Xeon).", "a search for resting places and paths, by the learned potential PET-MAD-S 1.6 (96 atoms): 1,560 s on 8 vCPUs (AMD EPYC).", "r²SCAN+rVV10 relaxation of one image across its path, in VASP, 35 runs (96 atoms): 1,296 to 7,528 s each on 16 vCPUs (AMD EPYC, Intel Xeon).", "r²SCAN+rVV10 search for a saddle in VASP, with the guest's vibrations and any trials of other spin states there, 2 runs (96 atoms): 5,342 to 10,144 s each on 16 vCPUs (AMD EPYC).", "single points in VASP, with any trials of other spin states, by r²SCAN+rVV10, rev-vdW-DF2, RPBE+D3(0), 4 runs (94 to 96 atoms): 954 to 2,738 s each on 16 vCPUs (AMD EPYC).", "single points in VASP, with any trials of other spin states, by r²SCAN+rVV10, HSE06+D3(BJ), 4 runs (94 to 96 atoms): 549 to 1,972 s each on 32 vCPUs (Intel Xeon).", "single points in VASP, with any trials of other spin states, by r²SCAN+rVV10 (94 atoms): 285 s on 16 vCPUs (AMD EPYC).", "the guest's vibrations by finite differences, in r²SCAN+rVV10, in VASP (2 atoms): 1,518 s on 8 vCPUs (AMD EPYC).", "single points in VASP, with any trials of other spin states, by r²SCAN+rVV10, rev-vdW-DF2, RPBE+D3(0) (2 atoms): 703 s on 8 vCPUs (AMD EPYC).", "single points in VASP, with any trials of other spin states, by r²SCAN+rVV10, HSE06+D3(BJ) (2 atoms): 447 s on 8 vCPUs (AMD EPYC).", "single points in VASP, with any trials of other spin states, by r²SCAN+rVV10 (2 atoms): 184 s on 8 vCPUs (Intel Xeon)."]}